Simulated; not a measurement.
{"formula": "Pd3Cu2Ga4", "space_group": "C2/m", "property": "electric field gradients and quadrupole couplings", "method": {"name": "r²SCAN", "program": "our DFT code", "known_error": "In our tests on 74 crystals, 83 quadrupole couplings of various elements lay typically 10% from the measured ones, and within 25% four times in five, though small ones can be far off."}, "notes": ["The gradients are for atoms at rest. Vzz is the tensor's principal value of largest size. A coupling is the size of eQVzz/h, for the isotope's tabulated quadrupole moment Q (Stone, IAEA, INDC(NDS)-0833, 2021). A site's number counts its element's sites in the structure's order."], "caution": "Some of these results are doubtful; see the notes after them.", "values": {"sites": {"Pd1": {"Vzz_1e21_V_per_m2": -3.93, "asymmetry": 0.8, "isotope": "105Pd", "quadrupole_coupling_size_MHz": 62.7, "highest_NQR_line_MHz": 17.1}, "Pd2": {"Vzz_1e21_V_per_m2": 1.61, "asymmetry": 0.99, "isotope": "105Pd", "quadrupole_coupling_size_MHz": 25.7, "highest_NQR_line_MHz": 6.82}, "Cu": {"Vzz_1e21_V_per_m2": 1.4, "asymmetry": 0.38, "Vzz_axis": "at 89° to its shortest bond (to Cu)", "isotope": "63Cu", "quadrupole_coupling_size_MHz": 7.46, "highest_NQR_line_MHz": 3.82}, "Ga1": {"Vzz_1e21_V_per_m2": -3.48, "asymmetry": 0.96, "isotope": "69Ga", "quadrupole_coupling_size_MHz": 14.4, "highest_NQR_line_MHz": 8.22}, "Ga2": {"Vzz_1e21_V_per_m2": -3.63, "asymmetry": 0.79, "isotope": "69Ga", "quadrupole_coupling_size_MHz": 15.0, "highest_NQR_line_MHz": 8.25}}}, "structure": {"cell": {"a": 12.963, "b": 3.092, "c": 8.465, "beta": 131.3}, "sites": [["Pd", "2a", 0, 0, 0], ["Pd", "4i", 0.3528, 0, 0.3188], ["Cu", "4i", 0.3094, 0, 0.6534], ["Ga", "4i", 0.0359, 0, 0.3519], ["Ga", "4i", 0.3361, 0, 0.9898]], "relaxed_in": "r²SCAN", "starting_structure": "a calculated one from the Alexandria database"}, "ground_state": {"method": "r²SCAN", "program": "our DFT code", "energy_above_hull_meV_per_atom": 93, "magnetic_order": "none"}, "notes_on_the_results": {"notes": ["By Löwdin's projections, Cu's d orbitals hold 9.76 electrons, and dxy + dx²−y² − (dxz + dyz)/2 − dz² is +0.02, with z along the axis of Vzz. These counts move charge from anions to cations, so they compare only between sites with like neighbours, and to about 0.03 electron. A positive imbalance makes Vzz more positive, but uneven p orbitals, which aren't counted, often outweigh it.", "The gradient at Pd1 and Pd2 is what is left of large parts that cancel. In our repeats of gradients over 0.3 × 10²¹ V/m² that passed our other checks, our DFT code's and VASP's sizes differed by over a quarter at 3 of 36 sites of Pd and 12 of 55 of Pt.", "At Pd1, Pd2, Ga1 and Ga2, a coarser mesh of k-points may change the gradient by up to a quarter, or by 0.04 × 10²¹ V/m² where it is small.", "Where the asymmetry is near 1, Vzz's sign and axis say little."]}, "run_times": {"this_property": ["Our DFT code, r²SCAN single point with electric field gradients, 2 runs (9 atoms): 39 s (1,536 k-points) and 87 s (3,024 k-points) on 16 vCPUs (Intel Xeon).", "Our DFT code, r²SCAN single point (9 atoms, 768 k-points): 49 s on 16 vCPUs (Intel Xeon).", "Together these used 47 vCPU-minutes."]}}